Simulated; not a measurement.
{"series": "Ions by the loss of Br from Mo(NtBu)ₙBr, in the gas", "what_changes": "the number of NtBu ligands, n", "about": "These values are gathered from the members' own records, and the series may have further members that aren't given here. A pair of members is compared in the methods that have both. The methods disagree on it if two put it in opposite orders, each by more than any stated margin, and it's otherwise too close to tell if one is within that margin. Signs are counted likewise. A percentage is null where the mean size is within the margin. Agreement between methods doesn't show that they're right.", "quantities": [{"quantity": "the threshold at 0 K of dissociative attachment, with the electron on what is lost, in eV", "methods_and_checks": ["A threshold is the least energy that an electron has to bring for the parts at rest, with no barrier or resonance calculated, and a negative one means that the step gives out energy. Single points in PySCF, in a triple-zeta basis with diffuse functions (quadruple zeta for CCSD(T)), on ωB97X-D3(BJ) structures, with a shared spin–orbit shift and, unless the value is vertical, zero-point energy. A member may never have been made. Each ion has the lowest form that any start reached. Other isomers weren't searched for, and may lie lower. Thresholds of attachment aren't checked against measurements."], "members": [{"member": "e⁻ + MoBr → Mo + Br⁻", "ωB97M-V": -0.02, "PBE0-D3(BJ)": -0.06, "r²SCAN-D4": -0.11, "B2GP-PLYP-D3(BJ)": 0.08, "CCSD(T)": -0.1}, {"member": "e⁻ + Mo(NtBu)Br → Mo(NtBu) + Br⁻", "note": "The methods disagree on the spin of Mo(NtBu): the quintet is lower in PBE0-D3(BJ) and r²SCAN-D4, by up to 0.35 eV. The relaxed Mo(NtBu) is taken as the triplet in every method. In the reference determinant of CCSD(T), Mo(NtBu) is a mixture of spins (⟨S²⟩ is 2.23, against 2.00 for a pure triplet), which makes CCSD(T) and B2GP-PLYP-D3(BJ) less sure.", "ωB97M-V": 1.08, "PBE0-D3(BJ)": 1.41, "r²SCAN-D4": 1.54, "B2GP-PLYP-D3(BJ)": 1.24, "CCSD(T)": 1.08}, {"member": "e⁻ + Mo(NtBu)2Br → Mo(NtBu)2 + Br⁻", "note": "The methods disagree on the spin of Mo(NtBu)2: the singlet is lower in B2GP-PLYP-D3(BJ), by up to 0.08 eV. The relaxed Mo(NtBu)2 is taken as the triplet in every method. In the reference determinant of B2GP-PLYP-D3(BJ), Mo(NtBu)2Br is a mixture of spins (⟨S²⟩ is 0.91, against 0.75 for a pure doublet), which makes B2GP-PLYP-D3(BJ) less sure.", "ωB97M-V": 0.85, "PBE0-D3(BJ)": 0.91, "r²SCAN-D4": 0.91, "B2GP-PLYP-D3(BJ)": 1.03}], "agreement": {"margin": 0.05, "all methods": {"on_each_member's_sign": {"agree": 2, "disagree": 1}, "on_each_pair's_order": {"agree": 3, "disagree": 0}}, "PBE0-D3(BJ) against ωB97M-V": {"on_each_member's_sign": {"agree": 2, "disagree": 0, "too_close_to_tell": 1}, "on_each_pair's_order": {"agree": 3, "disagree": 0}, "mean_difference": 0.117, "mean_absolute_difference_as_percent_of_the_mean_size": 22.1, "mean_absolute_difference_in_changes_between_members_as_percent_of_their_mean_size": 33.6}, "r²SCAN-D4 against ωB97M-V": {"on_each_member's_sign": {"agree": 2, "disagree": 0, "too_close_to_tell": 1}, "on_each_pair's_order": {"agree": 3, "disagree": 0}, "mean_difference": 0.143, "mean_absolute_difference_as_percent_of_the_mean_size": 31.3, "mean_absolute_difference_in_changes_between_members_as_percent_of_their_mean_size": 50.0}, "B2GP-PLYP-D3(BJ) against ωB97M-V": {"on_each_member's_sign": {"agree": 2, "disagree": 0, "too_close_to_tell": 1}, "on_each_pair's_order": {"agree": 3, "disagree": 0}, "mean_difference": 0.147, "mean_absolute_difference_as_percent_of_the_mean_size": 22.6, "mean_absolute_difference_in_changes_between_members_as_percent_of_their_mean_size": 7.3}, "CCSD(T) against ωB97M-V": {"on_each_member's_sign": {"agree": 1, "disagree": 0, "too_close_to_tell": 1}, "on_each_pair's_order": {"agree": 1, "disagree": 0}, "mean_difference": -0.04, "mean_absolute_difference_as_percent_of_the_mean_size": 7.3, "mean_absolute_difference_in_changes_between_members_as_percent_of_their_mean_size": 7.3}}}, {"quantity": "the threshold at 0 K of dissociative ionisation, in eV", "methods_and_checks": ["A threshold is the least energy that an electron has to bring for the parts at rest, with no barrier or resonance calculated, and a negative one means that the step gives out energy. Single points in PySCF, in a triple-zeta basis with diffuse functions (quadruple zeta for CCSD(T)), on ωB97X-D3(BJ) structures, with a shared spin–orbit shift and, unless the value is vertical, zero-point energy. A member may never have been made. Each ion has the lowest form that any start reached. Other isomers weren't searched for, and may lie lower. The check that follows covers only the members that are marked as within it. On 16 measured thresholds of dissociative ionisation (of halomethanes, three hydrides and three carbonyls), ωB97M-V is off by a mean of 0.25 eV (2.1%), which passes the limit of 3% that was set beforehand, as do its trends."], "members": [{"member": "e⁻ + MoBr → Mo⁺ + Br + 2 e⁻", "note": "The spin–orbit shift, which is only rough for a transition metal's ions, is 0.15 eV for this value.", "ωB97M-V": 10.12, "PBE0-D3(BJ)": 10.4, "r²SCAN-D4": 10.69, "B2GP-PLYP-D3(BJ)": 10.29, "CCSD(T)": 10.24}, {"member": "e⁻ + Mo(NtBu)Br → Mo(NtBu)⁺ + Br + 2 e⁻", "note": "In the reference determinant of B2GP-PLYP-D3(BJ), Mo(NtBu)⁺ is a mixture of spins (⟨S²⟩ is 4.16, against 3.75 for a pure quartet), which makes B2GP-PLYP-D3(BJ) less sure.", "ωB97M-V": 10.3, "PBE0-D3(BJ)": 10.33, "r²SCAN-D4": 10.39, "B2GP-PLYP-D3(BJ)": 10.48, "CCSD(T)": 10.38}, {"member": "e⁻ + Mo(NtBu)2Br → Mo(NtBu)2⁺ + Br + 2 e⁻", "note": "In the reference determinant of B2GP-PLYP-D3(BJ), Mo(NtBu)2Br is a mixture of spins (⟨S²⟩ is 0.91, against 0.75 for a pure doublet), which makes B2GP-PLYP-D3(BJ) less sure. In the reference determinant of B2GP-PLYP-D3(BJ), Mo(NtBu)2⁺ is a mixture of spins (⟨S²⟩ is 1.30, against 0.75 for a pure doublet), which makes B2GP-PLYP-D3(BJ) less sure.", "ωB97M-V": 10.33, "PBE0-D3(BJ)": 10.31, "r²SCAN-D4": 10.37, "B2GP-PLYP-D3(BJ)": 10.72}], "agreement": {"margin": 0.05, "all methods": {"on_each_member's_sign": {"agree": 3, "disagree": 0}, "on_each_pair's_order": {"agree": 0, "disagree": 2, "too_close_to_tell": 1}}, "PBE0-D3(BJ) against ωB97M-V": {"on_each_member's_sign": {"agree": 3, "disagree": 0}, "on_each_pair's_order": {"agree": 0, "disagree": 2, "too_close_to_tell": 1}, "mean_difference": 0.0967, "mean_absolute_difference_as_percent_of_the_mean_size": 1.1, "mean_absolute_difference_in_changes_between_members_as_percent_of_their_mean_size": 142.9}, "r²SCAN-D4 against ωB97M-V": {"on_each_member's_sign": {"agree": 3, "disagree": 0}, "on_each_pair's_order": {"agree": 0, "disagree": 2, "too_close_to_tell": 1}, "mean_difference": 0.233, "mean_absolute_difference_as_percent_of_the_mean_size": 2.3, "mean_absolute_difference_in_changes_between_members_as_percent_of_their_mean_size": 252.4}, "B2GP-PLYP-D3(BJ) against ωB97M-V": {"on_each_member's_sign": {"agree": 3, "disagree": 0}, "on_each_pair's_order": {"agree": 2, "disagree": 0, "too_close_to_tell": 1}, "mean_difference": 0.247, "mean_absolute_difference_as_percent_of_the_mean_size": 2.4, "mean_absolute_difference_in_changes_between_members_as_percent_of_their_mean_size": 104.8}, "CCSD(T) against ωB97M-V": {"on_each_member's_sign": {"agree": 2, "disagree": 0}, "on_each_pair's_order": {"agree": 1, "disagree": 0}, "mean_difference": 0.1, "mean_absolute_difference_as_percent_of_the_mean_size": 1.0, "mean_absolute_difference_in_changes_between_members_as_percent_of_their_mean_size": 22.2}}}, {"quantity": "the threshold at 0 K of dissociative attachment, with the electron on what remains, in eV", "methods_and_checks": ["A threshold is the least energy that an electron has to bring for the parts at rest, with no barrier or resonance calculated, and a negative one means that the step gives out energy. Single points in PySCF, in a triple-zeta basis with diffuse functions (quadruple zeta for CCSD(T)), on ωB97X-D3(BJ) structures, with a shared spin–orbit shift and, unless the value is vertical, zero-point energy. A member may never have been made. Each ion has the lowest form that any start reached. Other isomers weren't searched for, and may lie lower. Thresholds of attachment aren't checked against measurements."], "members": [{"member": "e⁻ + MoBr → Mo⁻ + Br", "note": "The spin–orbit shift, which is only rough for a transition metal's ions, is 0.15 eV for this value.", "ωB97M-V": 2.59, "PBE0-D3(BJ)": 2.85, "r²SCAN-D4": 2.89, "B2GP-PLYP-D3(BJ)": 2.75, "CCSD(T)": 2.46}, {"member": "e⁻ + Mo(NtBu)Br → Mo(NtBu)⁻ + Br", "note": "In the reference determinant of B2GP-PLYP-D3(BJ), Mo(NtBu)⁻ is a mixture of spins (⟨S²⟩ is 4.26, against 3.75 for a pure quartet), which makes B2GP-PLYP-D3(BJ) less sure.", "ωB97M-V": 3.52, "PBE0-D3(BJ)": 3.81, "r²SCAN-D4": 3.85, "B2GP-PLYP-D3(BJ)": 3.86, "CCSD(T)": 3.57}, {"member": "e⁻ + Mo(NtBu)2Br → Mo(NtBu)2⁻ + Br", "note": "In the reference determinant of B2GP-PLYP-D3(BJ), Mo(NtBu)2Br is a mixture of spins (⟨S²⟩ is 0.91, against 0.75 for a pure doublet), which makes B2GP-PLYP-D3(BJ) less sure.", "ωB97M-V": 2.68, "PBE0-D3(BJ)": 2.86, "r²SCAN-D4": 2.98, "B2GP-PLYP-D3(BJ)": 3.16}], "agreement": {"margin": 0.05, "all methods": {"on_each_member's_sign": {"agree": 3, "disagree": 0}, "on_each_pair's_order": {"agree": 2, "disagree": 0, "too_close_to_tell": 1}}, "PBE0-D3(BJ) against ωB97M-V": {"on_each_member's_sign": {"agree": 3, "disagree": 0}, "on_each_pair's_order": {"agree": 2, "disagree": 0, "too_close_to_tell": 1}, "mean_difference": 0.243, "mean_absolute_difference_as_percent_of_the_mean_size": 8.3, "mean_absolute_difference_in_changes_between_members_as_percent_of_their_mean_size": 11.8}, "r²SCAN-D4 against ωB97M-V": {"on_each_member's_sign": {"agree": 3, "disagree": 0}, "on_each_pair's_order": {"agree": 3, "disagree": 0}, "mean_difference": 0.31, "mean_absolute_difference_as_percent_of_the_mean_size": 10.6, "mean_absolute_difference_in_changes_between_members_as_percent_of_their_mean_size": 3.2}, "B2GP-PLYP-D3(BJ) against ωB97M-V": {"on_each_member's_sign": {"agree": 3, "disagree": 0}, "on_each_pair's_order": {"agree": 3, "disagree": 0}, "mean_difference": 0.327, "mean_absolute_difference_as_percent_of_the_mean_size": 11.1, "mean_absolute_difference_in_changes_between_members_as_percent_of_their_mean_size": 34.4}, "CCSD(T) against ωB97M-V": {"on_each_member's_sign": {"agree": 2, "disagree": 0}, "on_each_pair's_order": {"agree": 1, "disagree": 0}, "mean_difference": -0.04, "mean_absolute_difference_as_percent_of_the_mean_size": 2.9, "mean_absolute_difference_in_changes_between_members_as_percent_of_their_mean_size": 19.4}}}]}